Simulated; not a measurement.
{"formula": "GaAlGe", "space_group": "F-43m", "property": "relaxed structure and formation energy", "method": {"name": "r²SCAN", "program": "dft", "known_error": "On alloys and other crystals with few anions or none in our tests, it missed measured formation enthalpies by 0.05 eV per atom and volumes by 1.5% on average. Its competing phases and elements may have used any of our builds. Put on one zero, their energies agreed within 0.13 meV per atom in nine of ten, but about one magnetic run in fifty ended in another state."}, "notes": ["A learned potential took the relaxation's first steps, and DFT finished it. No distortion of lower symmetry was looked for, except any that an order of spins or orbitals brings, so the crystal may be unstable against one.", "The hull is built from a list of measured and predicted phases of these elements, in the same method. Most of those were relaxed by a learned potential and then loosely by DFT, which in a few left the potential's cell as it was.", "The states at the Fermi level are averaged over about 0.1 eV.", "The formation energy is relative to α-Ga, fcc Al and diamond Ge.", "Our list of phases has no other structure of this formula, so none was compared."], "values": {"formation_energy_eV_per_atom": 0.152, "energy_above_hull_meV_per_atom": 152, "cohesive_energy_eV_per_atom": 3.29, "band_gap_eV": 0.0, "states_at_fermi_level_per_eV_per_atom": 0.17, "unenhanced_sommerfeld_coefficient_mJ_per_K2_per_mol_of_atoms": 0.39, "density_g_per_cm3": 4.73, "volume_Å3_per_atom": 19.83, "magnetic_order": "none", "dimensions_of_bonding": 3, "is_polar": false, "nearest_neighbours_Å": {"Al–Ge": 2.68, "Ga–Al": 2.68}, "neighbours": {"Ga": "4 Al at 2.68 Å and 6 Ge at 3.10 Å", "Al": "4 Ga at 2.68 Å and 4 Ge at 2.68 Å", "Ge": "4 Al at 2.68 Å and 6 Ga at 3.10 Å"}, "lowest_mixture_of_other_formulas": [{"formula": "Al", "share_of_atoms": 0.333}, {"formula": "Ga", "share_of_atoms": 0.333}, {"formula": "Ge", "share_of_atoms": 0.333}], "energy_above_that_mixture_meV_per_atom": 152}, "structure": {"cell": {"a": 6.197}, "sites": [["Ga", "4a", 0, 0, 0], ["Al", "4c", 0.25, 0.25, 0.25], ["Ge", "4b", 0.5, 0.5, 0.5]], "relaxed_in": "r²SCAN", "before_relaxation": {"source": "a calculated one from the Alexandria database", "space_group": "F-43m", "cell": {"a": 6.264}, "sites": [["Ga", "4a", 0, 0, 0], ["Al", "4c", 0.25, 0.25, 0.25], ["Ge", "4b", 0.5, 0.5, 0.5]]}}, "notes_on_the_results": {"notes": ["No moments survive from a start with parallel spins.", "It has no gap, as the valence and conduction bands overlap, by at least 0.22 eV."]}, "run_times": {"relaxation_and_ground_state": ["The learned potential PET-MAD, first guess at the structure, which DFT may not use (3 atoms): 11 s on 4 vCPUs (AMD EPYC).", "r²SCAN single point, 4 runs (3 atoms): from 3 s (6×6×6 k-mesh, light settings) to 5 s (9×9×9 k-mesh) on 4 vCPUs (AMD EPYC), summing to 17 s.", "r²SCAN relaxation (3 atoms, 7×7×7 k-mesh, 4 steps): 7 s on 4 vCPUs (AMD EPYC).", "r²SCAN single point with band energies, 4 runs (3 atoms, 7×7×7 k-mesh): from 4 s (bands at 84 k-points) to 8 s (bands at 380 k-points) on 4 vCPUs (AMD EPYC), summing to 23 s.", "Together these used 3.9 vCPU-minutes."]}}